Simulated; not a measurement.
{"formula": "C28H34N8O4Se2", "space_group": "P-1", "property": "effective masses", "method": {"name": "r²SCAN+rVV10 without spin–orbit coupling or phonons, as the bare bands' conductivity masses, averaged over each edge's carriers at 300 K", "program": "The DFT code and BoltzTraP2 26.3.1"}, "notes": ["A carrier's mass is the harmonic mean over directions.", "The distance to the next band is the least at one k-point, among the states within 0.1 eV of the edge.", "A density-of-states mass gives the effective density of states at 300 K, and can lie under the conductivity mass where a band isn't parabolic.", "Values are capped at 50 mₑ. A heavier mass is only rough, and the interpolation's noise can make it far too light.", "Coordinates of k are in the reciprocal axes of the conventional cell.", "The remaining notes are on the crystal's structure and ground state.", "In a crystal of molecules, the gap in r²SCAN+rVV10 was typically 35 to 45% narrower than by G₀W₀ in our tests."], "caution": "Some of these results are doubtful; see the notes after them.", "structure": {"cell": {"a": 4.913, "b": 12.224, "c": 11.55, "alpha": 84.8, "beta": 77.91, "gamma": 85.82}, "sites": [["C", "2i", 0.0227, 0.1762, 0.1299], ["C", "2i", 0.0505, 0.7791, 0.9877], ["C", "2i", 0.1011, 0.3232, 0.9586], ["C", "2i", 0.1282, 0.9228, 0.8128], ["C", "2i", 0.1981, 0.6511, 0.3866], ["C", "2i", 0.2071, 0.0447, 0.6456], ["C", "2i", 0.272, 0.6218, 0.4992], ["C", "2i", 0.2975, 0.9754, 0.8668], ["C", "2i", 0.3926, 0.5696, 0.7387], ["C", "2i", 0.4506, 0.6833, 0.5385], ["C", "2i", 0.4354, 0.0693, 0.8103], ["C", "2i", 0.4586, 0.3412, 0.346], ["C", "2i", 0.4806, 0.4509, 0.1516], ["C", "2i", 0.5033, 0.7996, 0.3695], ["H", "2i", -0.0032, 0.1569, 0.9499], ["H", "2i", 0.0165, 0.7609, 0.8057], ["H", "2i", 0.0466, 0.3903, 0.0173], ["H", "2i", 0.0499, 0.3519, 0.8729], ["H", "2i", 0.1826, 0.5498, 0.551], ["H", "2i", 0.2471, 0.1542, 0.1179], ["H", "2i", 0.1699, 0.5933, 0.7635], ["H", "2i", 0.276, 0.7614, 0.9752], ["H", "2i", 0.2337, 0.3629, 0.3666], ["H", "2i", 0.2667, 0.4856, 0.1753], ["H", "2i", 0.3, 0.771, 0.2413], ["H", "2i", 0.3268, 0.3065, 0.9443], ["H", "2i", 0.3322, 0.949, 0.9549], ["H", "2i", 0.4035, 0.4935, 0.6946], ["H", "2i", 0.4021, 0.4919, 0.9145], ["H", "2i", 0.476, 0.3745, 0.1101], ["H", "2i", 0.4774, 0.2636, 0.3029], ["O", "2i", 0.0336, 0.6058, 0.3422], ["O", "2i", 0.4068, 0.881, 0.145], ["N", "2i", 0.0882, 0.958, 0.7021], ["N", "2i", 0.3354, 0.7418, 0.3233], ["N", "2i", 0.3774, 0.106, 0.6956], ["N", "2i", 0.4366, 0.2261, 0.5273], ["Se", "2i", 0.1385, 0.0822, 0.4896]], "relaxed_in": "r²SCAN+rVV10", "starting_structure": "a measured one from the Crystallography Open Database"}, "values": {"electron_mass_mₑ": 12, "electron_masses_by_direction_mₑ": {"at 16° from [11−1]": 7.0, "at 22° from [011]": 11, "at 17° from a": 49}, "electron_density_of_states_mass_mₑ": 8.7, "effective_density_of_conduction_states_at_300_K_per_cm3": 6.4e+20, "conduction_bottom_at": "zone-boundary point k = (0, 0.5, 0)", "distance_to_the_next_conduction_band_eV": 0.0, "hole_mass_mₑ": 7.4, "hole_masses_by_direction_mₑ": {"at 2° from a": 2.8, "at 5° from the normal to the ab plane": 23, "normal to the ac plane": "over 50"}, "hole_density_of_states_mass_mₑ": 6.1, "effective_density_of_valence_states_at_300_K_per_cm3": 3.8e+20, "valence_top_at": "zone-boundary point k = (0.5, 0, 0.5)", "distance_to_the_next_valence_band_eV": 0.45}, "ground_state": {"method": "r²SCAN+rVV10", "program": "dft", "energy_above_hull_meV_per_atom": 168, "magnetic_order": "none"}, "notes_on_the_results": {"notes": ["Holes, whose edge lies at the zone-boundary point k = (0.5, 0, 0.5): 2.78 mₑ at 2° from a, 22.6 at 5° from the normal to the ab plane and 4400 normal to the ac plane, with a harmonic mean of 7.42. Their density-of-states mass, with all bands and valleys, is 6.07 mₑ. At the edge's own wavevector, the next band lies 0.55 eV lower. Among the states within 0.1 eV of the edge, that vertical distance falls to about 0.45 eV.", "HSE06 puts the valence top at zone-boundary point k = (0.5, 0.5, 0.5), so the holes' masses may differ from these."], "on_the_method": {"known_error": "We have no test on crystals of molecules or on bands as narrow as its electrons' and holes', whose masses depend strongly on the functional, and whose real carriers often hop as small polarons."}}, "run_times": {"this_property": ["r²SCAN+rVV10 single point with band energies, 6 runs (76 atoms, 16 k-points): from 14 s (bands at 1 k-point) to 3.1 min (bands at 320 k-points) on 16 vCPUs (Intel Xeon), summing to 8.1 min.", "BoltzTraP2, band interpolation and Boltzmann transport (76 atoms, 3 bands, 313 irreducible k-points): 5 s on 4 vCPUs (AMD EPYC).", "Together these used 2.2 vCPU-hours."]}}